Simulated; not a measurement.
{"formula": "BaSbO(BO3)", "space_group": "Pnma", "property": "point defect", "of": {"defect": "N on O's site", "site": ["O", "8d", 0.2061, 0.5101, 0.3856]}, "method": {"name": "HSE06 supercell at one k-point, with the atoms held where r²SCAN left them after a search in PBEsol, and corrected for its size", "program": "VASP 6.6.1, with our DFT code for the band gap and the permittivities, and pydefect 0.10.1 for the correction", "known_error": "Only two deep acceptors' levels were checked, which were 0.06 and 0.13 eV deeper than measured; it binds localised holes less deeply than our study in r²SCAN, by up to 2 eV in the widest gaps."}, "notes": ["Only the nearest neighbours are listed, so longer bonds may be left out.", "The remaining notes are on the crystal's structure and ground state.", "The gap in r²SCAN is typically 20 to 30% too narrow, by our tests."], "caution": "Some of these results are doubtful; see the notes after them.", "values": {"host_band_gap_eV": 4.83, "stable_charges": [1, 0, -1], "transition_levels": [{"charges": "+1/0", "above_valence_band_eV": 1.07, "below_conduction_band_eV": 3.76}, {"charges": "0/-1", "above_valence_band_eV": 1.39, "below_conduction_band_eV": 3.45}]}, "structure": {"cell": {"a": 8.662, "b": 5.076, "c": 9.824}, "sites": [["Ba", "4c", 0.0063, 0.25, 0.1883], ["Sb", "4c", 0.1964, 0.25, 0.5523], ["B", "4c", 0.298, 0.25, 0.9511], ["O", "4c", 0.3036, 0.25, 0.0908], ["O", "4c", 0.4132, 0.25, 0.5802], ["O", "8d", 0.2061, 0.5101, 0.3856]], "relaxed_in": "r²SCAN", "starting_structure": "a guess, made by putting other elements into another crystal's structure, and relaxing or resizing it with learned potentials"}, "ground_state": {"method": "r²SCAN", "program": "our DFT code", "energy_above_hull_meV_per_atom": 0, "magnetic_order": "none"}, "notes_on_the_results": {"notes": ["Charges from +1 to −1 were calculated, in a supercell of 56 atoms whose images lie 10.0 Å apart. There, at one mean-value k-point, away from Γ, VASP relaxed eleven defect structures with PBEsol, and then, with r²SCAN, the best at each charge that the defect held. A relaxation stops, often at its first step in the second functional, once it is predicted to gain under 4 meV more in the first or 8 meV in the second, and that gain is counted. One that runs out of steps may have up to 50 meV left. The size correction (after Kumagai and Oba) uses a static permittivity of 7 to over 200 by axis. Of three sites it is on the one that is lowest at a charge of −1, by 0.18 and 0.71 eV in PBEsol. Its other charges were started only there, and on another site its levels may differ.", "VASP then ran HSE06 on four of the defect's structures and on the perfect cell, with the atoms held. Those are the states that were stable in r²SCAN or might become so, and the hybrid hasn't tested any other charge. The valence-band top is the perfect cell's highest level, moved by r²SCAN's step from its k-point to the true top, and the gap of 4.8 eV is HSE06's by our DFT code. These values leave out spin–orbit coupling, which narrows the ground state's gap by 0.02 eV.", "As the Fermi level rises through the gap, the defect's charge goes from +1 to 0, then −1. (+1/0) lies 1.07 eV above the valence-band top and 3.76 eV below the conduction-band bottom. (0/−1) lies 1.39 eV above the valence-band top and 3.45 eV below the conduction-band bottom.", "Counting from the valence-band top, the study from r²SCAN's energies, in the same gap, has (+1/0) unsettled at 0.59 eV; (0/−1) at 1.79 eV. That study's energy at a charge of 0 isn't plain r²SCAN's, whose self-interaction tends to spread a carrier. The trapped hole's energy is taken from its orbital, as calculated in the same structure without that carrier.", "At a charge of −1, it has 1 B at 1.40 Å and 1 Sb at 2.02 Å, where O had 1 B at 1.38 Å and 1 Sb at 2.10 Å. At a charge of 0, with one unpaired electron and 49% of the atoms' spin on one N, it has 1 B at 1.42 Å and 1 Sb at 2.04 Å, where O had 1 B at 1.38 Å and 1 Sb at 2.10 Å. At a charge of +1, it has 1 B at 1.44 Å and 1 Sb at 1.94 Å, where O had 1 B at 1.38 Å and 1 Sb at 2.10 Å, and lies 0.4 Å off the site.", "With self-interaction taken out, the study in r²SCAN traps a hole 1.79 eV from the valence-band top, at a charge of 0. Methods can differ by half an eV or more on such a carrier, even on one structure.", "In the study in r²SCAN, the last hole at a charge of +1 is bound hardly more deeply, if at all, than one that traps itself in the perfect crystal, which gains 1.02 eV with its self-interaction avoided. So it may belong or pass to the host, and that charge may not be stable. HSE06 often makes so wide a gap too narrow, by a few tenths of an eV or, in the widest, by over 2 eV, so levels may lie further from one edge or both than is given, and one just inside the true gap may be missed."]}, "run_times": {"this_property": ["Our DFT code, r²SCAN single point (28 atoms, 24 k-points): 21 s on 4 vCPUs (Intel Xeon).", "Our DFT code, HSE06 single point with band energies (28 atoms, 18 k-points, bands at 3 k-points): 99 s on 16 vCPUs (Intel Xeon).", "Our DFT code, r²SCAN single point with band energies (28 atoms, 54 k-points, bands at 4 k-points): 33 s on 4 vCPUs (Intel Xeon).", "Our DFT code, r²SCAN DFPT Γ-point phonons, permittivity and Born charges with their ground state (28 atoms, 24 k-points, further k-points of its own for the field's response): 96 s on 16 vCPUs (Intel Xeon).", "pydefect, finite-size charge corrections, 20 runs: 2 to 7 s each on 4 vCPUs, summing to 83 s.", "Its runs, timed or not, include those on the perfect crystal, and the semilocal search for the defect's structures."]}}